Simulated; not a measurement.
{"formula": "ZrPdGe", "space_group": "P2_1/m", "property": "Bader charges", "method": {"name": "r²SCAN, with Bader's analysis of the density", "program": "our DFT code", "known_error": "In our tests on over 100 crystals, our DFT code's and VASP's mean charges of an element differed by 0.01 e in the median, and by about 0.3 e at most, in perchlorates, where our DFT code's match a calculation with all the electrons."}, "notes": ["Sites are numbered by element in the order of the structure's list, and are given only where an element's atoms differ by 0.05 e or more.", "A Bader charge is not an oxidation state: in a salt it's usually smaller, and in an alloy it also counts how the atoms share the space.", "Our own script averages the atoms' charges, and gives any maximum of the density on a bond between two like atoms of a non-metal or metalloid to those atoms.", "Electrons between the atoms, as in an electride, count as an atom's unless the density has a maximum there."], "structure": {"cell": {"a": 6.722, "b": 3.973, "c": 11.549, "beta": 90.16}, "sites": [["Zr", "2e", 0.0285, 0.25, 0.2073], ["Zr", "2e", 0.5314, 0.25, 0.1223], ["Zr", "2e", 0.6615, 0.25, 0.4212], ["Pd", "2e", 0.0036, 0.25, 0.5904], ["Pd", "2e", 0.1428, 0.25, 0.9591], ["Pd", "2e", 0.6304, 0.25, 0.7052], ["Ge", "2e", 0.2482, 0.25, 0.4147], ["Ge", "2e", 0.2637, 0.25, 0.7497], ["Ge", "2e", 0.7522, 0.25, 0.9161]], "relaxed_in": "r²SCAN", "starting_structure": "a calculated one from the Alexandria database"}, "values": {"mean_charges_e": {"Zr": 1.61, "Pd": -0.8, "Ge": -0.81}, "charges_of_unlike_sites_e": {"Pd1": -0.73, "Pd2": -0.82, "Pd3": -0.85, "Ge1": -0.63, "Ge2": -0.95, "Ge3": -0.84}, "mean_basin_volumes_Å3": {"Zr": 14.4, "Pd": 18.6, "Ge": 18.4}}, "ground_state": {"method": "r²SCAN", "program": "our DFT code", "energy_above_hull_meV_per_atom": 0, "magnetic_order": "none"}, "run_times": {"this_property": ["Our DFT code, r²SCAN single point with Bader charges (18 atoms, 270 k-points): 56 s on 16 vCPUs (Intel Xeon)."]}}